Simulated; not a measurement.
{"series": "Exchange of hydroxide, oxide or water for NH₃, to give Pt(IV) with n × ammonia, at a net charge of 0", "what_changes": "the number of ligands, n", "about": "These values are gathered from the members' own records, and the series may have further members that aren't given here. A pair of members is compared in the methods that have both. The methods disagree on it if two put it in opposite orders, each by more than any stated margin, and it's otherwise too close to tell if one is within that margin. Signs are counted likewise. A percentage is null where the mean size is within the margin. Agreement between methods doesn't show that they're right.", "quantities": [{"quantity": "log₁₀ K of exchange, with 12 outer waters", "methods_and_checks": ["Single points in def2-TZVPD and SMD water, with any CCSD(T) in a local approximation (DLPNO) and near its basis limit, on B3LYP-D4's structures and vibrations of the lowest forms that a learned potential proposed, at 25 °C. Any CCSD(T) has ωB97M-V's outer waters. All methods share their arrangements, which scatter by about 6 kJ/mol a solute, so small differences between members may be chance. We found too few measured constants of this sort to check it. As a rough guide, this is the check of our binding constants. Against 553 binding constants that were measured, or follow from measured constants, ωB97M-V's values with 12 outer waters were 2.5 powers of ten off on average (50% of their mean size), with a mean error of +1.8."], "members": [{"member": "n = 1", "note": "[Pt(OH)₄(H₂O)₂] + NH₃ ⇌ [Pt(NH₃)(OH)₄(H₂O)] + H₂O.", "ωB97M-V": 12.7, "PBE0-D3(BJ)": 13.1, "r²SCAN-D4": 11.6, "CCSD(T)": 13.6}, {"member": "n = 2", "note": "[Pt(NH₃)(OH)₄(H₂O)] + NH₃ ⇌ [Pt(NH₃)₂(OH)₄] + H₂O.", "ωB97M-V": 10.2, "PBE0-D3(BJ)": 9.8, "r²SCAN-D4": 8.9, "CCSD(T)": 11.2}], "agreement": {"margin": 0.5, "all methods": {"on_each_member's_sign": {"agree": 2, "disagree": 0}, "on_each_pair's_order": {"agree": 1, "disagree": 0}}, "PBE0-D3(BJ) against ωB97M-V": {"on_each_member's_sign": {"agree": 2, "disagree": 0}, "on_each_pair's_order": {"agree": 1, "disagree": 0}, "mean_difference": 0.0, "mean_absolute_difference_as_percent_of_the_mean_size": 3.5, "mean_absolute_difference_in_changes_between_members_as_percent_of_their_mean_size": 32.0}, "r²SCAN-D4 against ωB97M-V": {"on_each_member's_sign": {"agree": 2, "disagree": 0}, "on_each_pair's_order": {"agree": 1, "disagree": 0}, "mean_difference": -1.2, "mean_absolute_difference_as_percent_of_the_mean_size": 10.5, "mean_absolute_difference_in_changes_between_members_as_percent_of_their_mean_size": 8.0}, "CCSD(T) against ωB97M-V": {"on_each_member's_sign": {"agree": 2, "disagree": 0}, "on_each_pair's_order": {"agree": 1, "disagree": 0}, "mean_difference": 0.95, "mean_absolute_difference_as_percent_of_the_mean_size": 8.3, "mean_absolute_difference_in_changes_between_members_as_percent_of_their_mean_size": 4.0}}}, {"quantity": "log₁₀ K of exchange, with no outer waters", "methods_and_checks": ["Single points in def2-TZVPD and SMD water, with any CCSD(T) in a local approximation (DLPNO) and near its basis limit, on B3LYP-D4's structures and vibrations of the lowest forms that a learned potential proposed, at 25 °C. Each species' form was chosen by ωB97M-V, allowing for outer waters, and so needn't be its lowest without them, or in another method. We found too few measured constants of this sort to check it. As a rough guide, this is the check of our binding constants. Against 553 binding constants that were measured, or follow from measured constants, ωB97M-V's values with no outer waters were 9.3 powers of ten off on average (185% of their mean size), with a mean error of +9.3."], "members": [{"member": "n = 1", "note": "[Pt(OH)₄(H₂O)₂] + NH₃ ⇌ [Pt(NH₃)(OH)₄(H₂O)] + H₂O.", "ωB97M-V": 12.9, "PBE0-D3(BJ)": 13.9, "r²SCAN-D4": 12.9, "LC-ωPBE-D3(BJ)": 14.2, "CCSD(T)": 13.9}, {"member": "n = 2", "note": "[Pt(NH₃)(OH)₄(H₂O)] + NH₃ ⇌ [Pt(NH₃)₂(OH)₄] + H₂O.", "ωB97M-V": 12.6, "PBE0-D3(BJ)": 13.6, "r²SCAN-D4": 12.6, "LC-ωPBE-D3(BJ)": 13.9, "CCSD(T)": 13.6}], "agreement": {"margin": 0.5, "all methods": {"on_each_member's_sign": {"agree": 2, "disagree": 0}, "on_each_pair's_order": {"agree": 0, "disagree": 0, "too_close_to_tell": 1}}, "PBE0-D3(BJ) against ωB97M-V": {"on_each_member's_sign": {"agree": 2, "disagree": 0}, "on_each_pair's_order": {"agree": 0, "disagree": 0, "too_close_to_tell": 1}, "mean_difference": 1.0, "mean_absolute_difference_as_percent_of_the_mean_size": 7.8, "mean_absolute_difference_in_changes_between_members_as_percent_of_their_mean_size": null}, "r²SCAN-D4 against ωB97M-V": {"on_each_member's_sign": {"agree": 2, "disagree": 0}, "on_each_pair's_order": {"agree": 0, "disagree": 0, "too_close_to_tell": 1}, "mean_difference": 0.0, "mean_absolute_difference_as_percent_of_the_mean_size": 0.0, "mean_absolute_difference_in_changes_between_members_as_percent_of_their_mean_size": null}, "LC-ωPBE-D3(BJ) against ωB97M-V": {"on_each_member's_sign": {"agree": 2, "disagree": 0}, "on_each_pair's_order": {"agree": 0, "disagree": 0, "too_close_to_tell": 1}, "mean_difference": 1.3, "mean_absolute_difference_as_percent_of_the_mean_size": 10.2, "mean_absolute_difference_in_changes_between_members_as_percent_of_their_mean_size": null}, "CCSD(T) against ωB97M-V": {"on_each_member's_sign": {"agree": 2, "disagree": 0}, "on_each_pair's_order": {"agree": 0, "disagree": 0, "too_close_to_tell": 1}, "mean_difference": 1.0, "mean_absolute_difference_as_percent_of_the_mean_size": 7.8, "mean_absolute_difference_in_changes_between_members_as_percent_of_their_mean_size": null}}}, {"quantity": "the product's shortest bond from the centre to that ligand, in Å", "methods_and_checks": ["B3LYP-D4 in C-PCM water, with no outer waters. Each species' form was chosen by ωB97M-V, allowing for outer waters, and so needn't be its lowest without them, or in another method."], "members": [{"member": "n = 1", "note": "In [Pt(NH₃)(OH)₄(H₂O)].", "B3LYP-D4": 2.071}, {"member": "n = 2", "note": "In [Pt(NH₃)₂(OH)₄].", "B3LYP-D4": 2.071}]}]}